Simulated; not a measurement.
{"formula": "C11H14O3", "space_group": "P1", "property": "Bader charges", "method": {"name": "r²SCAN+rVV10, with Bader's analysis of the density", "program": "our DFT code", "known_error": "In our tests on over 100 crystals, our DFT code's and VASP's mean charges of an element differed by 0.01 e in the median, and by about 0.3 e at most, in perchlorates, where our DFT code's match a calculation with all the electrons."}, "notes": ["Sites are numbered by element in the order of the structure's list, and are given only where an element's atoms differ by 0.05 e or more.", "A Bader charge is not an oxidation state: in a salt it's usually smaller, and in an alloy it also counts how the atoms share the space.", "Our own script averages the atoms' charges, and gives any maximum of the density on a bond between two like atoms of a non-metal or metalloid to those atoms.", "The remaining notes are on the crystal's structure and ground state.", "In a crystal of molecules, the gap in r²SCAN+rVV10 was typically 35 to 45% narrower than by G₀W₀ in our tests."], "structure": {"cell": {"a": 5.797, "b": 6.391, "c": 7.256, "alpha": 67.28, "beta": 84, "gamma": 66.7}, "sites": [["C", "1a", 0, 0, 0], ["C", "1a", -0.0108, 0.3121, 0.6952], ["C", "1a", 0.0121, 0.0684, 0.1771], ["C", "1a", 0.1431, 0.7229, 0.0862], ["C", "1a", 0.1585, 0.615, 0.9314], ["C", "1a", 0.2798, 0.9049, 0.2626], ["C", "1a", 0.3765, 0.6908, 0.1919], ["C", "1a", 0.4104, 0.9479, 0.3744], ["C", "1a", 0.7206, 0.3429, 0.7433], ["C", "1a", 0.7512, 0.0857, 0.8883], ["C", "1a", 0.7778, 0.9269, 0.7666], ["H", "1a", 0.0267, 0.6517, 0.2025], ["H", "1a", 0.2537, 0.415, 0.9908], ["H", "1a", 0.2524, 0.6927, 0.7985], ["H", "1a", 0.3292, 0.1088, 0.4142], ["H", "1a", 0.4518, 0.5126, 0.3157], ["H", "1a", 0.5274, 0.7047, 0.0893], ["H", "1a", 0.6023, 0.8224, 0.4294], ["H", "1a", 0.6005, 0.0796, 0.9911], ["H", "1a", 0.591, 0.9552, 0.7209], ["H", "1a", 0.6, 0.4146, 0.6095], ["H", "1a", 0.6524, 0.4767, 0.8152], ["H", "1a", 0.8785, 0.9841, 0.6306], ["H", "1a", 0.8786, 0.0143, 0.2843], ["H", "1a", 0.9646, 0.2641, 0.138], ["O", "1a", 0.0684, 0.4345, 0.5523], ["O", "1a", 0.1467, 0.1124, 0.8422], ["O", "1a", 0.906, 0.6708, 0.8734]], "relaxed_in": "r²SCAN+rVV10", "starting_structure": "a measured one from the Crystallography Open Database"}, "values": {"mean_charges_e": {"C": 0.26, "H": 0.05, "O": -1.16}, "charges_of_unlike_sites_e": {"C1": 0.38, "C2": 1.63, "C3": -0.01, "C4": 0.03, "C5": 0.48, "C6": -0.07, "C7": 0.0, "C8": -0.09, "C9": -0.02, "C10": 0.03, "C11": 0.5, "H1": 0.05, "H2": 0.04, "H3": 0.03, "H4": 0.06, "H5": 0.03, "H6": 0.04, "H7": 0.04, "H8": 0.05, "H9": 0.06, "H10": 0.06, "H11": 0.08, "H12": 0.0, "H13": 0.04, "H14": 0.05, "O1": -1.25, "O2": -1.11, "O3": -1.12}, "mean_basin_volumes_Å3": {"C": 8.1, "H": 6.5, "O": 15.1}}, "ground_state": {"method": "r²SCAN+rVV10", "program": "our DFT code", "energy_above_hull_meV_per_atom": 183, "magnetic_order": "none"}, "notes_on_the_results": {"notes": ["The remaining notes are on the crystal's structure and ground state.", "Its volume ends 7% smaller than in the measured structure from which it began. The calculation leaves out thermal and zero-point expansion."]}, "run_times": {"this_property": ["Our DFT code, r²SCAN+rVV10 single point with Bader charges (28 atoms, 180 k-points): 22 s on 16 vCPUs (AMD EPYC)."]}}